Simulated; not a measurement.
{"formula": "YOF", "space_group": "P4/nmm", "property": "Seebeck coefficient against doping and temperature", "of": {"carriers": "holes"}, "method": {"name": "Boltzmann equation at a constant relaxation time, on HSE06's bands with spin–orbit coupling, as our own script fitted them to its levels and r²SCAN's", "program": "The DFT code and BoltzTraP2 26.3.1"}, "notes": ["BoltzTraP2 interpolated the bands from 269 k-points that symmetry leaves distinct, and misses further points near the edges by about 1 meV.", "Each mass is that of one parabolic band with as many holes and the same conductivity or Seebeck coefficient.", "While one sign of carrier conducts, the coefficient depends on how the relaxation time changes with energy, and not on its length. The second set of values has scattering in proportion to the density of states, which in doped crystals missed measurements by more, nearly always falling short, and sometimes had the wrong sign.", "Doping only moves the Fermi level in the static crystal's bands, which is crude at 10²¹ per cm³. Phonon drag and polarons are left out, and whether the crystal can be so doped or so heated isn't calculated.", "The remaining notes are on the crystal's structure and ground state.", "A real form can lie above another if it is made at high pressure or temperature. DFT can also misrank two forms, as r²SCAN puts rutile above anatase, and hcp Co above bcc.", "The gap in r²SCAN is typically 20 to 30% too narrow, by our tests."], "caution": "Some of these results are doubtful; see the notes after them.", "values": {"net_doping_per_cm3": [1e+18, 1e+19, 1e+20, 1e+21], "seebeck_coefficient_microvolt_per_K": {"300 K": [768, 570, 372, 181], "600 K": [835, 637, 439, 241], "900 K": [867, 669, 470, 272]}, "seebeck_coefficient_with_scattering_by_density_of_states_microvolt_per_K": {"300 K": [729, 531, 335, 158], "600 K": [816, 618, 420, 227], "900 K": [860, 662, 464, 268]}, "seebeck_coefficient_by_axis_microvolt_per_K": {"a": {"300 K": [769, 571, 373, 181], "600 K": [836, 637, 439, 242], "900 K": [867, 669, 470, 272]}, "c": {"300 K": [723, 525, 328, 145], "600 K": [805, 606, 408, 215], "900 K": [841, 643, 444, 247]}}, "conductivity_over_relaxation_time_1e18_per_ohm_m_s": {"300 K": [0.016, 0.16, 1.6, 16], "600 K": [0.016, 0.16, 1.6, 15], "900 K": [0.015, 0.15, 1.5, 14]}, "conductivity_over_relaxation_time_by_axis_1e18_per_ohm_m_s": {"a": {"300 K": [0.024, 0.24, 2.4, 24], "600 K": [0.023, 0.23, 2.3, 23], "900 K": [0.022, 0.22, 2.2, 21]}, "c": {"300 K": [0.00093, 0.0093, 0.091, 0.74], "600 K": [0.00065, 0.0065, 0.064, 0.6], "900 K": [0.00053, 0.0053, 0.053, 0.51]}}, "fermi_level_below_the_valence_band_top_eV": {"300 K": [-0.17, -0.11, -0.05, 0.03], "600 K": [-0.39, -0.27, -0.15, -0.02], "900 K": [-0.62, -0.44, -0.26, -0.07]}, "conductivity_mass_in_electron_masses": {"300 K": [1.7, 1.7, 1.7, 1.7], "600 K": [1.8, 1.8, 1.8, 1.8], "900 K": [1.9, 1.9, 1.9, 2.0]}, "seebeck_mass_in_electron_masses": {"300 K": [8.4, 8.4, 8.4, 8.1], "600 K": [7.0, 7.1, 7.0, 6.8], "900 K": [6.0, 6.0, 6.0, 5.8]}, "highest_power_factor_over_relaxation_time_1e10_W_per_m_K2_s": {"300 K": 53, "600 K": 89, "900 K": 110}, "doping_at_that_power_factor_per_cm3": {"300 K": 1e+21, "600 K": 1e+21, "900 K": 1e+21}, "seebeck_coefficient_at_that_power_factor_microvolt_per_K": {"300 K": 181, "600 K": 241, "900 K": 272}, "gap_of_these_bands_eV": 6.64}, "structure": {"origin_choice": 2, "cell": {"a": 3.833, "c": 5.45}, "sites": [["Y", "2c", 0.25, 0.25, 0.2113], ["O", "2a", 0.75, 0.25, 0], ["F", "2b", 0.75, 0.25, 0.5]], "relaxed_in": "r²SCAN", "starting_structure": "a calculated one from the Materials Project"}, "ground_state": {"method": "r²SCAN", "program": "dft", "energy_above_hull_meV_per_atom": 17, "magnetic_order": "none"}, "notes_on_the_results": {"notes": ["The bands are r²SCAN's, corrected by a fit to HSE06's own levels at 63 k-points. Near the edges the fit misses a point that is left out of it by about 2 meV, on average.", "The bands have a gap of 6.64 eV, against a gap of 5.59 eV in r²SCAN with spin–orbit coupling.", "Within 0.3 eV of their top, the valence bands have maxima at a point near k = (0.24, 0.24, 0.5) (4 valleys) and at Z (one valley, 0.16 eV lower). Here k is in the reciprocal axes of the conventional cell. Valleys with a barrier of under 15 meV between them count as one.", "The values without an axis are for grains of all orientations side by side. It can conduct under 5% as well along c as it does at best, so the coefficient there is of little use.", "The highest power factor is sought among the dopings of 10¹⁷ to 10²¹ per cm³ that give the coefficient the carriers' own sign, and leave the Fermi level within 0.5 eV of the gap. At 300, 600 and 900 K it is still rising at one of those limits.", "The remaining notes are on the crystal's structure and ground state.", "The crystal lies 17 meV per atom above another structure of this formula, a measured one (COD 2106385) in space group R-3m."], "on_the_method": {"known_error": "In our only tests with gaps over 1 eV in r²SCAN, on three oxides and TiCoSb, whose gaps reach 2.2 eV, it fell short of all 14 measured coefficients, typically by a third."}}, "run_times": {"this_property": ["r²SCAN+SOC single point with band energies, 4 runs (6 atoms, 108 k-points): from 6 s (bands at 19 k-points) to 11 s (bands at 60 k-points) on 4 vCPUs (AMD EPYC), summing to 32 s.", "r²SCAN+SOC single point with band energies (6 atoms, 108 k-points, bands at 234 k-points): 10 s on 16 vCPUs (AMD EPYC).", "Gaussian-process model of a hybrid's correction to the bands, 3 runs: 1 to 2 s each on 4 vCPUs (AMD EPYC), summing to 5 s.", "HSE06+SOC single point with band energies, 2 runs (6 atoms, 64 k-points, light settings): 28 s (bands at 20 k-points) and 29 s (bands at 28 k-points) on 16 vCPUs (AMD EPYC).", "BoltzTraP2, band interpolation and Boltzmann transport (6 atoms, 7 bands, 269 irreducible k-points): 7 s on 4 vCPUs (AMD EPYC).", "BoltzTraP2, band interpolation and search for valleys (6 atoms, 7 bands, 269 irreducible k-points): 4 s on 4 vCPUs (AMD EPYC).", "Together these used 21 vCPU-minutes."]}}